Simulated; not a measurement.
{"formula": "CaPd3Bi", "space_group": "Imma", "property": "plasma frequency and Fermi velocity", "method": {"name": "r²SCAN", "program": "The DFT code and BoltzTraP2 26.3.1", "known_error": "In our tests on 28 metals, its plasma frequencies missed the measured ones by 13% in the median and were mostly too high, most of all in the magnets Fe and FeSn, at 1.7 and 2.6 times the measured."}, "notes": ["BoltzTraP2 interpolated the bands from 1148 irreducible k-points. The sums over the Fermi surface are at 300 K, without spin–orbit coupling. The plasma frequency is Drude's, unscreened. All electrons are taken to have one mean free path λ, which isn't calculated. Correlations that make electrons heavier are left out."], "structure": {"cell": {"a": 5.56, "b": 7.903, "c": 9.325}, "sites": [["Ca", "4e", 0, 0.25, 0.4936], ["Pd", "4e", 0, 0.25, 0.8007], ["Pd", "8g", 0.25, 0.0642, 0.25], ["Bi", "4a", 0, 0, 0]], "relaxed_in": "r²SCAN", "starting_structure": "a calculated one from the Alexandria database"}, "values": {"plasma_frequency_eV": 3.86, "rms_fermi_velocity_1e5_m_per_s": 5.99, "resistivity_times_mean_free_path_1e-16_ohm_m2": 21.5, "lowest_plasma_frequency_eV": 2.88, "highest_plasma_frequency_eV": 4.48, "resistivity_times_mean_free_path_along_best_axis_1e-16_ohm_m2": 18.3, "resistivity_times_mean_free_path_along_worst_axis_1e-16_ohm_m2": 31.6}, "ground_state": {"method": "r²SCAN", "program": "dft", "energy_above_hull_meV_per_atom": 75, "magnetic_order": "none"}, "notes_on_the_results": {"notes": ["The plasma frequency is 4.48 eV along c, 4.04 along a and 2.88 along b, with a root mean square of 3.86. On their own k-mesh, these sums have 0.33 states per eV and atom at the Fermi level.", "The resistivity times λ is 18.3 × 10⁻¹⁶ Ω m² along c, 18.9 along a and 31.6 along b, with a harmonic mean of 21.5."]}, "run_times": {"this_property": ["r²SCAN single point with band energies, 8 runs (10 atoms, 256 k-points): from 14 s (bands at 71 k-points) to 44 s (bands at 320 k-points) on 16 vCPUs, summing to 3.2 min.", "BoltzTraP2, band interpolation and Boltzmann transport, 4 runs (10 atoms, 6 bands): from 5 s (71 irreducible k-points) to 11 s (1,148 irreducible k-points) on 4 vCPUs (AMD EPYC), summing to 28 s.", "Together these used 53 vCPU-minutes."]}}